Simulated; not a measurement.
{"formula": "WNi14Ge", "space_group": "P4/mmm", "property": "magnetic ground state among collinear orders", "method": {"name": "r²SCAN", "program": "dft", "known_error": "On metals of V to Ni other than oxides and halides in our tests, it told rightly whether a magnet has a net moment or is an antiferromagnet in 82 of 96, made strong magnets' net moments 14% too large on average, and gave moments to 13 of 22 that have no magnetic order. Its competing phases and elements may have used any of our builds. Put on one zero, their energies agreed within 0.13 meV per atom in nine of ten, but about one magnetic run in fifty ended in another state."}, "notes": ["The moments are spins alone, and a site's is that within a sphere whose radius is about 0.4 of its atom's shortest bond.", "A label such as Ni1 counts that element's sites, in the structure's order.", "The values with spin–orbit coupling rest on a further run, with no atom moved and the spins started along c. All the others leave it out.", "Plain r²SCAN's moments in the antiferromagnetic metals that we tested were about right where the measured ones are large, but 1 to 2 μB too high where those are about 2 μB or less. Plain r²SCAN also gives moments, small or large, to many metals that have no magnetic order."], "caution": "Some of these results are doubtful; see the notes after them.", "structure": {"cell": {"a": 5.003, "c": 6.999}, "sites": [["W", "1a", 0, 0, 0], ["Ni", "1b", 0, 0, 0.5], ["Ni", "1d", 0.5, 0.5, 0.5], ["Ni", "2e", 0, 0.5, 0.5], ["Ni", "2f", 0, 0.5, 0], ["Ni", "8r", 0.2507, 0.2507, 0.2539], ["Ge", "1c", 0.5, 0.5, 0]], "relaxed_in": "r²SCAN", "starting_structure": "a calculated one from the Alexandria database"}, "values": {"magnetic_order": "antiferromagnetic", "kind_of_order_is_decided_in_this_method": false, "net_moment_μB_per_formula_unit": 0.0, "site_moments_μB": {"Ni1": [0.95, -0.95], "Ni2": [0.76, -0.76], "Ni3": [0.76, -0.76], "Ni5": [0.45, -0.45]}, "with_spin_orbit": {"sizes_of_spin_moments_μB": {"Ni": {"from": 0.0, "to": 0.95}}}, "without_it_on_the_same_k_points": {"sizes_of_spin_moments_μB": {"Ni": {"from": 0.0, "to": 0.96}}}, "list_of_orders": [{"order": "parallel spins with another filling of the orbitals", "energy_meV_per_magnetic_atom": -12.2}, {"order": "the ground state's order (spins opposed in 1/5 of the Ni5–Ni5 pairs at 3.54 Å and none of the Ni1–Ni2 pairs at 3.54 Å)", "energy_meV_per_magnetic_atom": -3.1}, {"order": "parallel spins", "energy_meV_per_magnetic_atom": 0}]}, "ground_state": {"method": "r²SCAN", "program": "dft", "energy_above_hull_meV_per_atom": 51}, "notes_on_the_results": {"notes": ["By their coarse meshes of k-points, the list's energies can be several meV off.", "The magnetic order is undecided, since the lowest states are too close to rank with confidence. One of them has a net moment of 5.8 μB per formula unit, and the values are for another. Spins are parallel out to 5.59 Å, and opposed in all of the Ni1–Ni1 pairs at 7.00 Å and in all of the Ni2–Ni2 pairs at 7.00 Å. That leaves out the Ni atoms with smaller moments. The spins form alternating (001) layers, 7.0 Å apart.", "This is the lowest state found from 66 collinear starts. The list's distances and energies, per magnetic atom, are from rougher runs with fewer k-points, on the structure relaxed from parallel spins. With the two compared states relaxed and with the full k-points, this state lies 3.9 meV per magnetic atom below the state that is the list's zero. The list leaves out further states, from +85 up. The atoms that count as magnetic here are 2/7 of the Ni."]}}